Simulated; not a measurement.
{"title": "Co-reactant's ligand exchange, on α-cristobalite SiO₂(101) with 4.9 single silanols per nm²: first AlCl₃ monomer binds at O–H and loses Cl as HCl; then H₂O replaces the grafted group's Cl with OH, releasing HCl; and in this step H₂O replaces the grafted group's Cl with OH, releasing HCl", "sort": "co-reactant's ligand exchange", "process": "Steps of this sort occur in a co-reactant's half-cycle of atomic layer deposition. These molecules and this surface are one of many combinations that were calculated for comparison, and need not be a working process.", "equation": "O–AlCl(OH)* + H₂O → O–Al(OH)₂* + HCl", "notation": "A star marks what is bound to the surface. The atoms before a grafted atom count the surface's hydrogens that its ligands have taken, and it may be bonded to more.", "surface": "α-cristobalite SiO₂(101) with 4.9 single silanols per nm², carrying the product of O–H* + AlCl₃ → O–AlCl₂* + HCl, and then of O–AlCl₂* + H₂O → O–AlCl(OH)* + HCl. Its Al atom is bonded to one O and one OH of the face's own", "molecules": ["AlCl₃, aluminium trichloride", "H₂O, water", "HCl, hydrogen chloride"], "series": [{"series": "on α-cristobalite SiO₂(101) with 4.9 single silanols per nm²: first MCl₃ binds at O–H and loses Cl as HCl; then H₂O replaces the grafted group's Cl with OH, releasing HCl; and in this step H₂O replaces the grafted group's Cl with OH, releasing HCl", "what_changes": "the central atom M", "here": "Al"}, {"series": "on α-cristobalite SiO₂(101) with 4.9 single silanols per nm²: first AlL₃ binds at O–H and loses L as HL; then H₂O replaces the grafted group's L with OH, releasing HL; and in this step H₂O replaces the grafted group's L with OH, releasing HL", "what_changes": "the ligand L", "here": "Cl"}, {"series": "on α-cristobalite SiO₂(101) with 4.9 single silanols per nm²: H₂O replaces one Cl of grafted AlCl₃ monomer after another", "what_changes": "the number of ligands already replaced", "here": 1}], "method": {"slab": "The slab was cut from the bulk crystal, with two sheets of tetrahedra. Its lowest layers are held at the bulk's places, and their cut bonds are capped with H. Its top was annealed with the learned potential PET-MAD-S 1.6, and r²SCAN+rVV10 then chose among several forms. The cell has r²SCAN+rVV10's own lattice constants. For this record DFT relaxed all but the 40 held atoms of the slab's 115 (AlSi₃₂H₁₆O₆₅Cl), in a periodic cell of 12.86 by 12.86 Å at 99° (1.63 nm²) that is 25 Å high. Any DFT that went into making the slab beforehand, as for its lattice constants, was done in our DFT code, another plane-wave PAW code.", "dft": "Plane-wave PAW DFT in VASP 6.6.1, with a cutoff of 500 eV, the Γ point alone, Gaussian smearing of 0.01 eV and a dipole correction. Each gas is one molecule in a box, at the same cutoff. The PAW datasets are VASP's Al, Cl_h, H_GW, O_GW_new and Si, whose projectors are applied in real space on slabs. Structures were converged on r²SCAN+rVV10's own forces, to 0.03 eV/Å unless a doubt says otherwise, by our optimiser, in which a learned potential only chooses the next point. Each energy is then a single point from a fresh start, with its total moment held at a whole number. Where a closed shell on a slab had orbitals that polarise easily, or a narrow gap, a start with opposed moments was tried too, and a triplet if that won, if the gap was narrow or, in r²SCAN+rVV10, if one atom had filled and empty levels close together. A molecule with a small gap was tried at other total moments. Other methods began from r²SCAN+rVV10's moments, and on a slab kept an open shell's total. The lowest state is given, and that search can miss a lower one. The values in HSE06-D3(BJ), rev-vdW-DF2 and RPBE are such single points on r²SCAN+rVV10's structures, and not those methods' own minima or saddles. RPBE has no dispersion term, so can put a state that dispersion binds, as it does a large adsorbed molecule, far too high. Short launches in RPBE start each run, seed its spins, and print the charges of r²SCAN+rVV10's orbitals, which they then hold still. Their energies and forces, of which VASP can warn, aren't used.", "search": "Paths were searched with the potential PET-MAD (PET-MAD-S 1.6, learned from r²SCAN without spin), with D3(BJ) added. From 3 choices of reacting atoms it relaxed 205 poses with the bonds half made, tried to climb from 38 of them to saddles, and drove the bonds from 20 other starts, and found 14 paths, repeats included. The choices were of these sorts: at the grafted Al, with the molecule's hydrogen going straight to the Cl; at the grafted Al, with the molecule's proton passed on by an OH bonded to one Si; at the grafted Al, with the molecule's proton passed on by an OH bonded to one Al and one Si. A second learned potential made 160 further searches for saddles and relaxed 200 poses of the adsorbed gas. 5 of the lowest paths were then tried in DFT. The record gives one that runs downhill from the gas if there is one, and otherwise the lowest, preferring those without side reactions. Each saddle has a negative curvature in DFT, and was followed down on both sides. A lower path, or another reaction altogether, may exist. Any barrier between the gas and the path's start wasn't searched for in DFT.", "zero_point_terms": "They are harmonic, from the vibrations of 10 atoms at and around the reacting bonds, with all the others held. Each is for r²SCAN+rVV10's own states, and needn't suit a method whose value is between others. DFT's are from central differences of 0.03 Å, which soften the turning of an X–H, so that a free H₂'s or HF's reads up to about 200i cm⁻¹. "}, "known_errors": ["This sort of step missed our check against measurements. Against 4 measured apparent activation energies, of silanes with silica's OH and of water with Al–CH₃, with zero-point terms added, r²SCAN+rVV10 was off by 0.27 eV on average (31% of their mean size), and too low in 2. On the same structures the error was 0.26 eV (30%) in HSE06-D3(BJ), 0.28 eV (33%) in rev-vdW-DF2, 0.48 eV (56%) in RPBE. Of 5 differences over 0.3 eV between those cases, r²SCAN+rVV10 had the right sign in 3, and was off by 0.45 eV (55%) on average. One reference was measured in supercritical CO₂, and one is our slope through two measured rates. No barrier of a metal precursor, or on a nitride, was checked. As a rough test of energies, one molecule's ligand exchanges in r²SCAN+rVV10 released this share of a whole cycle's measured heat, which includes the film's condensation: 72% for Al₂O₃. These checks, and any counts of repeated searches, are from calculations in our DFT code, another code. On our DFT code's structures for 81 cases, VASP's barriers and energies differed from that code's by a mean 0.016 eV in r²SCAN+rVV10 (1.4% of their mean size), by 0.009 eV or less in HSE06-D3(BJ) and RPBE (under 1%), and by 0.031 eV in rev-vdW-DF2 (3%). In the 38 quickest of 64 cases that were repeated whole, r²SCAN+rVV10's values differed by a median 0.013 eV (1%). But three of those searches ended with another path or site, and had values up to fourfold, or 1.5 eV, apart.", "In 97 random steps of this kind, searched with one potential, a second search with twice the tries found a path more than 0.1 eV lower, or one with no barrier, in 16, where barriers averaged 0.9 eV. Three slower ones hadn't ended, and neither search can find a mechanism that wasn't among its routes.", "In our DFT code, a finer k-mesh moved barriers and reaction energies by under 0.01 eV on average (under 1%), and by 0.17 eV at most.", "Energies are electronic ones, extrapolated to no smearing, with no zero-point, thermal or entropy terms and no spin–orbit coupling. They hold for this slab and coverage, and the slab's size wasn't varied for this case."], "doubts": ["Some of these results are doubtful; see the notes after them."], "reacting_bonds": {"site_and_mechanism": "at the grafted Al, with the molecule's hydrogen going straight to the Cl", "bonds_to_form": ["H117–Cl112", "Al111–O116"], "bonds_to_break": ["O116–H117"], "bonds_free_to_break_or_stay": ["Al111–Cl112"]}, "outcome": "Two saddles were found on the path. The path's largest rise is from the adsorbed complex to the products apart.", "values": [{"quantity": "barrier", "definition": "The energy of saddle 1 less that of the adsorbed complex. It's the path's largest rise from a minimum to a later saddle. The path itself starts 0.42 eV above the latter, and no barrier between those two was calculated.", "eV": {"r²SCAN+rVV10": 0.95, "HSE06-D3(BJ)": 0.97, "rev-vdW-DF2": 0.92, "RPBE": 0.88}, "agreement": "The slab's 3 methods with dispersion span 0.05 eV, or 5% of r²SCAN+rVV10's value.", "zero_point_term_to_add_eV": {"r²SCAN+rVV10": 0.01}}, {"quantity": "saddle's energy from the gas", "definition": "The energy of saddle 1 less that of the reactants apart. It's negative where the saddle lies below the gas's level.", "eV": {"r²SCAN+rVV10": -0.04, "HSE06-D3(BJ)": 0.04, "rev-vdW-DF2": 0.01, "RPBE": 0.4}, "agreement": "The slab's 3 methods with dispersion disagree on the sign, and span 0.08 eV. RPBE, without dispersion, has the opposite sign to r²SCAN+rVV10.", "zero_point_term_to_add_eV": {"r²SCAN+rVV10": 0.08}}, {"quantity": "reverse barrier, out of an earlier well", "definition": "The energy of saddle 1 less that of intermediate 1. It's the largest such rise on the way back from the path's end. Intermediate 1 comes before the step's own change is complete, and from the path's end back to it the largest rise is only 0.01 eV in r²SCAN+rVV10.", "eV": {"r²SCAN+rVV10": 0.63, "HSE06-D3(BJ)": 0.63, "rev-vdW-DF2": 0.6, "RPBE": 0.58}, "agreement": "The slab's 3 methods with dispersion span 0.03 eV, or 5% of r²SCAN+rVV10's value.", "zero_point_term_to_add_eV": {"r²SCAN+rVV10": 0.02}}, {"quantity": "largest rise", "definition": "Each method's own largest rise from one state to a later one, between the reactants and the products, among the states that it calculated. In r²SCAN+rVV10 it's from the adsorbed complex to the products apart.", "eV": {"r²SCAN+rVV10": 1.33, "HSE06-D3(BJ)": 1.35, "rev-vdW-DF2": 1.24, "RPBE": 0.88}, "agreement": "The slab's 3 methods with dispersion span 0.11 eV, or 8% of r²SCAN+rVV10's value.", "zero_point_term_to_add_eV": {"r²SCAN+rVV10": -0.13}}, {"quantity": "adsorption energy", "definition": "The energy of the adsorbed complex less that of the reactants apart. It's negative where the gas binds, before it reacts. Only places near the reacting sites were searched.", "eV": {"r²SCAN+rVV10": -0.99, "HSE06-D3(BJ)": -0.93, "rev-vdW-DF2": -0.92, "RPBE": -0.49}, "agreement": "The slab's 3 methods with dispersion agree on the sign, and span 0.07 eV, or 7% of r²SCAN+rVV10's value. RPBE, without dispersion, has the same sign as r²SCAN+rVV10.", "zero_point_term_to_add_eV": {"r²SCAN+rVV10": 0.07}}, {"quantity": "reaction energy", "definition": "The energy of the products apart less that of the reactants apart. It's negative where the step releases energy. The surface after was relaxed from this path's end, and may not be in its lowest form.", "eV": {"r²SCAN+rVV10": 0.34, "HSE06-D3(BJ)": 0.42, "rev-vdW-DF2": 0.32, "RPBE": 0.36}, "agreement": "The slab's 3 methods with dispersion agree on the sign, and span 0.10 eV, or 29% of r²SCAN+rVV10's value. RPBE, without dispersion, has the same sign as r²SCAN+rVV10.", "zero_point_term_to_add_eV": {"r²SCAN+rVV10": -0.06}}, {"quantity": "reaction energy before anything leaves", "definition": "The energy of the path's end less that of the reactants apart.", "eV": {"r²SCAN+rVV10": -0.24, "HSE06-D3(BJ)": -0.14, "rev-vdW-DF2": -0.24, "RPBE": 0.09}, "agreement": "The slab's 3 methods with dispersion agree on the sign, and span 0.10 eV, or 42% of r²SCAN+rVV10's value. RPBE, without dispersion, has the opposite sign to r²SCAN+rVV10.", "zero_point_term_to_add_eV": {"r²SCAN+rVV10": -0.02}}, {"quantity": "desorption energy of what leaves", "definition": "The energy of the products apart less that of the path's end. It includes the surface's relaxation afterwards, and no barrier to it was searched for.", "eV": {"r²SCAN+rVV10": 0.58, "HSE06-D3(BJ)": 0.56, "rev-vdW-DF2": 0.56, "RPBE": 0.27}, "agreement": "The slab's 3 methods with dispersion agree on the sign, and span 0.02 eV, or 3% of r²SCAN+rVV10's value. RPBE, without dispersion, has the same sign as r²SCAN+rVV10.", "zero_point_term_to_add_eV": {"r²SCAN+rVV10": -0.04}}], "rate_constants": {"about": "log₁₀ of rates in s⁻¹ over one saddle at one site, by harmonic transition-state theory. Each takes its method's energies, and r²SCAN+rVV10's quantum vibrations of the atoms that the zero-point terms cover, with those under 50 cm⁻¹ raised to that. The spread is that of the methods with dispersion. It isn't the whole error, since tunnelling, other paths, anharmonic motion and the other atoms' entropy are left out. None is given where a barrier is too low for the theory, or from a molecule that the method binds by under 3kT. They haven't been checked against measurements, and aren't rates of growth or etching.", "tables": [{"of": "From the gas over saddle 1. It's for a free site and an ideal gas at 1 Torr, and holds while adsorbed molecules mostly desorb again. None is given where they would mostly fill the site. The products lie above this saddle, so the whole step can be far slower.", "rates": [{"celsius": 200, "log10_per_second": {"r²SCAN+rVV10": 1.3, "HSE06-D3(BJ)": 0.4, "rev-vdW-DF2": 0.8, "RPBE": -3.3}, "spread_in_decades": 0.9}, {"celsius": 300, "log10_per_second": {"r²SCAN+rVV10": 1.3, "HSE06-D3(BJ)": 0.6, "rev-vdW-DF2": 0.9, "RPBE": -2.5}, "spread_in_decades": 0.7}, {"celsius": 400, "log10_per_second": {"r²SCAN+rVV10": 1.4, "HSE06-D3(BJ)": 0.8, "rev-vdW-DF2": 1.0, "RPBE": -1.9}, "spread_in_decades": 0.6}]}, {"of": "From the adsorbed complex over saddle 1. The molecule can desorb instead, so this doesn't rank gases by how readily they react. The products lie above this saddle, so the whole step can be far slower.", "rates": [{"celsius": 100, "log10_per_second": {"r²SCAN+rVV10": -0.6, "HSE06-D3(BJ)": -0.9, "rev-vdW-DF2": -0.2, "RPBE": 0.3}, "spread_in_decades": 0.7}, {"celsius": 200, "log10_per_second": {"r²SCAN+rVV10": 2.2, "HSE06-D3(BJ)": 1.9, "rev-vdW-DF2": 2.5, "RPBE": 2.9}, "spread_in_decades": 0.6}, {"celsius": 300, "log10_per_second": {"r²SCAN+rVV10": 4.0, "HSE06-D3(BJ)": 3.8, "rev-vdW-DF2": 4.2, "RPBE": 4.6}, "spread_in_decades": 0.4}, {"celsius": 400, "log10_per_second": {"r²SCAN+rVV10": 5.3, "HSE06-D3(BJ)": 5.1, "rev-vdW-DF2": 5.5, "RPBE": 5.8}, "spread_in_decades": 0.4}]}, {"of": "Backwards from intermediate 1 over saddle 1.", "rates": [{"celsius": 100, "log10_per_second": {"r²SCAN+rVV10": 3.6, "HSE06-D3(BJ)": 3.6, "rev-vdW-DF2": 4.1, "RPBE": 4.3}, "spread_in_decades": 0.5}, {"celsius": 200, "log10_per_second": {"r²SCAN+rVV10": 5.5, "HSE06-D3(BJ)": 5.5, "rev-vdW-DF2": 5.9, "RPBE": 6.1}, "spread_in_decades": 0.4}, {"celsius": 300, "log10_per_second": {"r²SCAN+rVV10": 6.8, "HSE06-D3(BJ)": 6.8, "rev-vdW-DF2": 7.1, "RPBE": 7.2}, "spread_in_decades": 0.3}, {"celsius": 400, "log10_per_second": {"r²SCAN+rVV10": 7.6, "HSE06-D3(BJ)": 7.6, "rev-vdW-DF2": 7.9, "RPBE": 8.0}, "spread_in_decades": 0.3}]}]}, "notes": ["Where two minima follow each other on the path, the saddle between them wasn't located. They can differ in conformation or in bonding.", "A separate search over sites and conformers found no product of this equation alone that lies more than 0.05 eV below this path's.", "This hydroxide can react further. The reaction energy leaves that out.", "HSE06-D3(BJ)'s exact exchange is on VASP's coarser grid (PRECFOCK = Fast). "], "states": {"about": "All of these are r²SCAN+rVV10's, unless a key names another method. An atom's number is its place in the cell, and a bonded neighbour is any atom within about 1.3 times the sum of the covalent radii, which at a saddle can be a mere contact. Energies count from the surface before the step, with any arriving gas far away. An imaginary wavenumber is from DFT's curvature along a direction that the optimiser's model gave, so its size is roughly a lower limit. Stiff vibrations are the harmonic ones above 1300 cm⁻¹, of the atoms around the reacting bonds alone. A slab's gap and edges are those of the whole thin slab at its k-points, surface states and underside included, so they aren't the material's own. Where a molecule has no bound empty level, its LUMO is a state of its box. The dipole is the whole cell's, and is positive where its positive end is on top. Bader's charges are from VASP's smooth valence density, in basins that critic2 found, and in tests lay up to 0.23 e from those of our DFT code (about 6% of Si's, and 10% of H's). ", "in_order": [{"state": "the surface before the step", "is": "a minimum", "lengths_Å": {"Al111–Cl112": 2.12}, "stiff_vibrations_per_cm": [3572, 3878], "bonded_neighbours_Å": {"Al111": "O98 1.71, O113 1.72, O104 1.92, Cl112 2.12", "Cl112": "Al111 2.12"}, "bader_charges_e": {"Al111": 2.47, "Cl112": -0.81}, "gap_eV": {"r²SCAN+rVV10": 6.37, "HSE06-D3(BJ)": 7.26}, "band_edges_from_the_vacuum_eV": {"r²SCAN+rVV10": {"highest_filled": -8.03, "lowest_empty": -1.67}, "HSE06-D3(BJ)": {"highest_filled": -8.76, "lowest_empty": -1.5}}, "dipole_e_Å": -0.14}, {"state": "the arriving gas", "is": "a molecule of H₂O", "lengths_Å": {"O116–H117": 0.96}, "stiff_vibrations_per_cm": [1629, 3778, 3882], "bonded_neighbours_Å": {"O116": "H117 0.96, H118 0.96", "H117": "O116 0.96"}, "bader_charges_e": {"O116": -1.25, "H117": 0.62}, "homo_lumo_gap_eV": {"r²SCAN+rVV10": 7.19, "HSE06-D3(BJ)": 7.95}}, {"state": "the adsorbed complex", "is": "a minimum off the path, the lowest that was found with the gas whole, which may lie at another site", "energy_eV": -0.99, "lengths_Å": {"O116–H117": 0.97, "O116–H114": 1.36, "H118–O97": 1.76}, "stiff_vibrations_per_cm": [1491, 1607, 1719, 3418, 3730, 3882], "bonded_neighbours_Å": {"O97": "H101 0.97, Si73 1.64", "H114": "O104 1.10", "O116": "H117 0.97, H118 0.98", "H117": "O116 0.97", "H118": "O116 0.98"}, "bader_charges_e": {"O97": -1.49, "H114": 0.68, "O116": -1.32, "H117": 0.68, "H118": 0.7, "sum over the atoms from the gas": 0.06}, "gap_eV": {"r²SCAN+rVV10": 6.17, "HSE06-D3(BJ)": 7.06}, "dipole_e_Å": -0.16}, {"state": "the path's start", "is": "a minimum", "energy_eV": -0.57, "lengths_Å": {"H117–Cl112": 2.72, "Al111–O116": 2.02, "O116–H117": 0.97, "Al111–Cl112": 2.19}}, {"state": "saddle 1", "is": "a saddle", "energy_eV": -0.04, "lengths_Å": {"H117–Cl112": 1.98, "Al111–O116": 1.88, "O116–H117": 1.0, "Al111–Cl112": 2.96}, "angles_deg": {"O116–H117–Cl112": 137, "Al111–Cl112–H117": 52, "H117–O116–Al111": 104, "Cl112–Al111–O116": 66}, "stiff_vibrations_per_cm": [1551, 3080, 3180, 3761, 3842], "bonded_neighbours_Å": {"Al111": "O98 1.70, O113 1.73, O116 1.88, O104 1.88", "Cl112": "none", "O116": "H118 0.97, H117 1.00, Al111 1.88", "H117": "O116 1.00"}, "bader_charges_e": {"Al111": 2.5, "Cl112": -0.75, "O116": -1.38, "H117": 0.68}, "gap_eV": {"r²SCAN+rVV10": 6.19, "HSE06-D3(BJ)": 6.87}, "dipole_e_Å": 0.24}, {"state": "intermediate 1", "is": "a minimum", "energy_eV": -0.67, "lengths_Å": {"H117–Cl112": 1.92, "Al111–O116": 1.85, "O116–H117": 1.02, "Al111–Cl112": 3.77}, "stiff_vibrations_per_cm": [1306, 1626, 2336, 2740, 3707, 3875], "bonded_neighbours_Å": {"Al111": "O98 1.70, O113 1.71, O104 1.84, O116 1.85", "Cl112": "none", "O116": "H118 0.97, H117 1.02, Al111 1.85", "H117": "O116 1.02"}, "bader_charges_e": {"Al111": 2.49, "Cl112": -0.7, "O116": -1.4, "H117": 0.67}, "gap_eV": {"r²SCAN+rVV10": 6.3, "HSE06-D3(BJ)": 7.07}, "dipole_e_Å": 0.02}, {"state": "intermediate 2", "is": "a minimum", "energy_eV": -0.58, "lengths_Å": {"H117–Cl112": 1.82, "Al111–O116": 1.84, "O116–H117": 1.05, "Al111–Cl112": 3.69}}, {"state": "saddle 2", "is": "a saddle", "energy_eV": -0.24, "lengths_Å": {"H117–Cl112": 1.41, "Al111–O116": 1.75, "O116–H117": 1.41, "Al111–Cl112": 4.08}, "angles_deg": {"O116–H117–Cl112": 176, "Al111–Cl112–H117": 22, "H117–O116–Al111": 127, "Cl112–Al111–O116": 35}, "stiff_vibrations_per_cm": [1474, 3457, 3840, 3878], "bonded_neighbours_Å": {"Al111": "O98 1.71, O113 1.72, O116 1.75, O104 1.90", "Cl112": "H117 1.41", "O116": "H118 0.96, Al111 1.75", "H117": "Cl112 1.41"}, "bader_charges_e": {"Al111": 2.49, "Cl112": -0.55, "O116": -1.44, "H117": 0.48}, "gap_eV": {"r²SCAN+rVV10": 6.12, "HSE06-D3(BJ)": 6.95}, "dipole_e_Å": -0.07}, {"state": "the path's end", "is": "a minimum", "energy_eV": -0.24, "lengths_Å": {"H117–Cl112": 1.43, "Al111–O116": 1.76, "O116–H117": 1.37, "Al111–Cl112": 4.18}, "stiff_vibrations_per_cm": [1331, 3314, 3829, 3876], "bonded_neighbours_Å": {"Al111": "O98 1.71, O113 1.72, O116 1.76, O104 1.89", "Cl112": "H117 1.43", "O116": "H118 0.96, Al111 1.76", "H117": "Cl112 1.43"}, "bader_charges_e": {"Al111": 2.49, "Cl112": -0.57, "O116": -1.41, "H117": 0.49}, "gap_eV": {"r²SCAN+rVV10": 6.02, "HSE06-D3(BJ)": 6.84}, "dipole_e_Å": -0.07}, {"state": "the surface after the step", "is": "a minimum", "lengths_Å": {"Al111–O116": 1.73}, "stiff_vibrations_per_cm": [3592, 3880, 3885], "bonded_neighbours_Å": {"Al111": "O98 1.72, O116 1.73, O113 1.73, O104 1.92", "O116": "H118 0.96, Al111 1.73"}, "bader_charges_e": {"Al111": 2.48, "O116": -1.46}, "gap_eV": {"r²SCAN+rVV10": 6.2, "HSE06-D3(BJ)": 7.25}, "band_edges_from_the_vacuum_eV": {"r²SCAN+rVV10": {"highest_filled": -7.58, "lowest_empty": -1.38}, "HSE06-D3(BJ)": {"highest_filled": -8.5, "lowest_empty": -1.25}}, "dipole_e_Å": 0.16}, {"state": "the leaving gas", "is": "a molecule of HCl", "lengths_Å": {"H117–Cl112": 1.28}, "stiff_vibrations_per_cm": [2974], "bonded_neighbours_Å": {"Cl112": "H117 1.28", "H117": "Cl112 1.28"}, "bader_charges_e": {"Cl112": -0.3, "H117": 0.3}, "homo_lumo_gap_eV": {"r²SCAN+rVV10": 7.79, "HSE06-D3(BJ)": 8.31}}]}, "structures": {"about": "Positions in Å of the reacting groups and the atoms that hold them, with the vacuum along +z. The slab is periodic in its plane, so two bonded atoms may be printed a cell apart. The minima and saddles are r²SCAN+rVV10's.", "the path's start": "O98 1.68 11.22 13.79; O104 4.58 11.61 14.15; Al111 2.73 11.63 15.09; Cl112 3.49 9.92 16.23; O113 2.88 13.34 15.46; O116 1.18 11.75 16.38; H117 1.10 10.99 16.97; H118 1.33 12.53 16.93", "saddle 1": "O98 1.70 11.28 13.84; O104 4.59 11.78 14.20; Al111 2.85 11.94 14.90; Cl112 4.33 9.65 16.05; O113 2.82 13.62 15.32; O116 2.24 11.42 16.59; H117 2.81 10.63 16.83; H118 2.33 12.11 17.26", "saddle 2": "O98 1.62 11.21 13.81; O104 4.60 11.42 14.09; Al111 2.89 11.59 14.90; Cl112 5.52 8.99 16.60; O113 2.75 13.24 15.39; O116 3.12 10.39 16.14; H117 4.31 9.69 16.42; H118 2.39 9.83 16.41", "the path's end": "O98 1.61 11.23 13.81; O104 4.58 11.35 14.05; Al111 2.90 11.60 14.88; Cl112 5.02 8.48 16.67; O113 2.81 13.25 15.36; O116 3.08 10.42 16.17; H117 4.04 9.49 16.43; H118 2.29 10.09 16.61"}, "notes_on_the_results": {"doubts": ["The path's start lies 0.42 eV above the adsorbed complex. No path up to it was converged, so a higher saddle may lie there. Or a much easier way may start from that complex."]}, "run_times": ["search for the lowest product with the learned potential PET-MAD and D3(BJ), 3 runs (116 to 118 atoms): 516 to 654 s each on 16 vCPUs (AMD EPYC).", "first guesses at the step's saddles with the learned potential PET-MAD and D3(BJ), 3 runs (116 to 118 atoms): 253 to 455 s each on 16 vCPUs (AMD EPYC, Intel Xeon).", "relaxations with a learned potential, and not DFT, 4 runs (114 to 118 atoms): 21 to 61 s each on one shared H100.", "checks of the proposed structures with the learned potential PET-MAD and D3(BJ), 4 runs (116 to 118 atoms): 34 to 242 s each on 8 vCPUs (AMD EPYC, Intel Xeon).", "r²SCAN+rVV10 relaxation in VASP, with the learned potential PET-MAD choosing the steps, 17 runs (112 to 118 atoms): 302 to 791 s each on 32 vCPUs (AMD EPYC, Intel Xeon).", "r²SCAN+rVV10 single point in VASP, after a rough start in RPBE, 23 runs (112 to 118 atoms): 219 to 1,049 s each on 32 vCPUs (AMD EPYC, Intel Xeon).", "r²SCAN+rVV10 relaxation of a molecule in VASP, with the learned potential PET-MAD choosing the steps, 3 runs (2 to 4 atoms): 78 to 92 s each on 8 vCPUs (AMD EPYC, Intel Xeon).", "r²SCAN+rVV10 single point of a molecule in VASP, after a rough start in RPBE, 3 runs (2 to 4 atoms): 86 to 121 s each on 8 vCPUs (AMD EPYC, Intel Xeon).", "search for the step's paths with the learned potential PET-MAD and D3(BJ) (118 atoms): 6,389 s on 16 vCPUs (AMD EPYC).", "searches for saddles and their ends with a learned potential, and not DFT, 3 runs (118 atoms): 60 to 251 s each on one shared H100.", "turning groups about their bonds, with no energies: 2 s on 4 vCPUs (Intel Xeon).", "r²SCAN+rVV10 search for saddles and their ends in VASP, with the learned potential PET-MAD choosing the steps (118 atoms): 12,273 s on 32 vCPUs (AMD EPYC).", "rev-vdW-DF2 single point of a molecule in VASP, after a rough start in RPBE, 2 runs (2 to 3 atoms): 31 to 41 s each on 8 vCPUs (AMD EPYC).", "RPBE single point of a molecule in VASP, after a rough start in RPBE, 2 runs (2 to 3 atoms): 17 to 24 s each on 8 vCPUs (AMD EPYC).", "HSE06-D3(BJ) single point of a molecule in VASP, after a rough start in RPBE, 2 runs (2 to 3 atoms): 25 to 37 s each on 8 vCPUs (AMD EPYC).", "rev-vdW-DF2 single point in VASP, after a rough start in RPBE, 7 runs (115 to 118 atoms): 170 to 257 s each on 16 vCPUs (AMD EPYC, Intel Xeon).", "RPBE single point in VASP, after a rough start in RPBE, 7 runs (115 to 118 atoms): 143 to 224 s each on 16 vCPUs (AMD EPYC, Intel Xeon).", "HSE06-D3(BJ) single point in VASP, after a rough start in RPBE, 7 runs (115 to 118 atoms): 335 to 719 s each on 32 vCPUs (AMD EPYC, Intel Xeon).", "r²SCAN+rVV10 force constants by finite differences in VASP, 7 runs (115 to 118 atoms): 4,096 to 16,401 s each on 32 vCPUs (AMD EPYC, Intel Xeon).", "r²SCAN+rVV10 force constants by finite differences in VASP, 2 runs (2 to 3 atoms): 339 to 363 s each on 8 vCPUs (AMD EPYC)."]}